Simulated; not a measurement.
{"formula": "C5H6O6U", "space_group": "P2_1/c", "property": "lattice thermal conductivity", "of": {"temperature_K": 300}, "method": {"name": "the phonons' Boltzmann equation with three-phonon, four-phonon and isotope scattering, and wave-like tunnelling between branches, on forces from r²SCAN+rVV10", "program": "The DFT code, phono3py 4.13 and FourPhonon 1.3, with our own scripts for the force constants", "known_error": "In our tests near 300 K, some in PBEsol, crystals that were too anharmonic for this method or had imaginary modes came out at 0.3 to 4 times the measured value."}, "notes": ["Wavevectors q are in the reciprocal axes of the conventional cell.", "The vibrations are calculated without spin–orbit coupling, which can shift them with such heavy atoms.", "The remaining notes are on the crystal's structure and ground state.", "Where empty 5f levels set the gap, that in r²SCAN+rVV10 can be far narrower than a hybrid functional's, and we haven't tested it against measurement.", "With spin–orbit coupling a gap in r²SCAN+rVV10 is usually too narrow, so it needn't be nearer the real one than the gap without."], "caution": "Some of these results are doubtful; see the notes after them.", "structure": {"cell": {"a": 5.912, "b": 9.172, "c": 13.87, "beta": 88.69}, "sites": [["U", "4e", 0.0822, 0.219, 0.0047], ["H", "4e", 0.1413, 0.6312, 0.7588], ["H", "4e", 0.2522, 0.1052, 0.7459], ["H", "4e", 0.2813, 0.5839, 0.2717], ["H", "4e", 0.3656, 0.0899, 0.3294], ["H", "4e", 0.3872, 0.6742, 0.6948], ["H", "4e", 0.42, 0.5869, 0.8721], ["C", "4e", 0.1834, 0.5315, 0.128], ["C", "4e", 0.2315, 0.0191, 0.1517], ["C", "4e", 0.298, 0.5832, 0.7296], ["C", "4e", 0.3128, 0.4996, 0.2175], ["C", "4e", 0.4354, 0.5162, 0.8093], ["O", "4e", 0.0671, 0.6464, 0.1225], ["O", "4e", 0.1128, 0.5293, 0.5813], ["O", "4e", 0.1678, 0.7404, 0.4241], ["O", "4e", 0.1992, 0.0591, 0.5591], ["O", "4e", 0.281, 0.1518, 0.1518], ["O", "4e", 0.3331, 0.1898, 0.9345]], "relaxed_in": "r²SCAN+rVV10", "starting_structure": "a measured one from the Crystallography Open Database"}, "values": {"conductivity_W_per_m_K": null}, "ground_state": {"method": "r²SCAN+rVV10", "program": "dft", "energy_above_hull_meV_per_atom": 128, "magnetic_order": "none"}, "notes_on_the_results": {"notes": ["The conductivity isn't settled, since the calculation gives its phonons a mean width of 25.6% of their frequencies, counting none as over 100%, which is too wide for the method, whose limit is 8%. That width may be the method's error, since the crystal has stiff bonds, with phonons up to 3131 cm⁻¹, and where such bonds swing, as in a molecular ion, this method can overstate four-phonon scattering. Without four-phonon scattering, whose calculated rates are unsure once they are so high, the mean width would be 3.6%. The fitted force constants give no imaginary phonon.", "Much of the heat would pass by tunnelling between modes, which this method overestimates in a crystal of weakly bound layers, chains or molecules. The solution itself came to 1.49 W/(m K), as a mean over directions. That and the figures below may be far off, and count as no values. In our tests, crystals that were too anharmonic mostly came out at 0.4 to 0.9 times their measured conductivities, but CuI at 4 times. The force constants were fitted to the forces in 70 randomly displaced supercells, with Born charges found by perturbation theory with r²SCAN.", "By direction, the solution came to 1.10 W/(m K) along a, 1.87 along b and 1.47 along c, and its principal values are 1.00, 1.59 and 1.87. The lowest lies 25° from a. The lowest isn't settled, since much of it is tunnelling between modes, which this method overestimates across weakly bound layers or chains.", "The heat capacity is 1.80 MJ/(m³ K). In displacements as large as classical thermal motion's, the cubic forces are 15% of the harmonic ones. The strongest bonds set that figure, which says little of a loosely held atom. Over all the modes, most of which carry little heat, the phonons' widths are on average 25.6% of their frequencies, and would be 3.6% without four-phonon scattering. Four-phonon collisions make 56% of the scattering of those that carry the heat.", "Half of the heat is carried by phonons below 22 cm⁻¹, and nine tenths below 181, in a spectrum that reaches 3131 and whose widest gap runs from 1597 to 3019. Half is carried by free paths of over 4.4 nm, in modes that hold 0.41% of the heat capacity. Half is carried by phonons that are faster than 1.5 km/s, and half by those that live longer than 2.9 ps. These medians follow whichever modes still carry the heat, so more scattering can raise them.", "By frequency, in steps of 50 cm⁻¹ from zero, the shares of the heat are 79, 6, 3, 3, 2 and 2%, with 4% above 300. By branch, counted from the lowest at each wavevector, the first 6 carry 37, 17, 7, 3, 11 and 1%, and the other 210 together 24%.", "These are the 8 modes with the largest shares of the heat on this mesh of 45 wavevectors, each with its number of equivalent wavevectors, its frequency, speed and lifetime, and their joint share: branch 1 at q = (0, 0, 1/3), ×2, 15 cm⁻¹, 2.0 km/s, 19 ps, 17.5%; branch 1 at q = (1/5, 0, −1/3), ×2, 15 cm⁻¹, 2.9 km/s, 3.0 ps, 7.0%; branch 5 at q = (0, 0, 1/3), ×2, 31 cm⁻¹, 4.3 km/s, 1.5 ps, 6.4%; branch 2 at q = (0, 0, 1/3), ×2, 16 cm⁻¹, 1.9 km/s, 7.7 ps, 6.3%; branch 2 at q = (1/5, 0, −1/3), ×2, 16 cm⁻¹, 1.4 km/s, 7.8 ps, 4.2%; branch 2 at q = (1/5, 0, 0), ×2, 19 cm⁻¹, 1.7 km/s, 4.0 ps, 4.1%; branch 5 at q = (1/5, 0, 0), ×2, 39 cm⁻¹, 3.3 km/s, 0.70 ps, 2.9%; branch 1 at q = (1/5, 0, 0), ×2, 12 cm⁻¹, 1.3 km/s, 3.7 ps, 2.2%. The modes nearest Γ also stand for the longer waves that the mesh misses, so their shares, and those of the lowest frequencies, depend on the mesh. The four-phonon rates are sampled at random, so the lifetime and share of a mode that is scattered mostly that way can be far off.", "It would be 29% higher without four-phonon scattering, the same with one isotope of each element, and the same by relaxation times. Tunnelling between modes gives 91% of it, or 1.3 W/(m K), which is left out of the shares of the heat above. In grains of 100 nm, whose walls scatter every phonon, it is 1.47 W/(m K), or 99% as much. That includes 1.3 W/(m K) of tunnelling, which was calculated again with the walls' scattering added to the modes' widths. Of the heat in those grains, tunnelling aside, half is carried below 26 cm⁻¹ and nine tenths below 192, and the lowest three branches carry 57%. Tunnelling isn't calculated again for the mean values without four-phonon scattering and with one isotope of each element, but is held at 1.3 W/(m K).", "By the fitted force constants, the lowest optical mode at Γ is 33 cm⁻¹, with 66% of its kinetic energy on U and 27% on O; and the lowest mode of the waves that double the cell, at q = (1/2, 0, 0), is 15 cm⁻¹, with 66% of its kinetic energy on U and 24% on O. Under 40 cm⁻¹ the fit can be off by tens of cm⁻¹, and can hide a weak instability. A mode can be low because its atoms are heavy, so these shares needn't show which atom is held most loosely.", "At 300 K its phonons are strongly damped. Heat then also shifts their frequencies, which is left out, and can change the value by a third or more. The widths and the four-phonon share may be too high, and the conductivity too low, since the crystal has stiff bonds, with phonons up to 3131 cm⁻¹, and where such bonds swing, as in a molecular ion, this method can overstate four-phonon scattering. Hydrogen's zero-point motion is large, and its effect on the force constants is left out. In our test, r²SCAN gave LiH 1.5 times its measured conductivity, and NaH 3 times a pressed pellet's.", "In its harmonic spectrum, by frozen waves, a mode at Γ or on the zone's boundary is too soft, beside the calculation's noise, to be sure of its frequency or that it's real.", "The remaining notes are on the crystal's structure and ground state.", "Its volume ends 5% smaller than in the measured structure from which it began. The calculation leaves out thermal and zero-point expansion.", "The ground state's band edges weren't searched for again with spin–orbit coupling, so its gap with that may be too wide."]}, "run_times": {"this_property": ["Drawing of randomly displaced supercells: 15 s on 4 vCPUs (AMD EPYC).", "r²SCAN+rVV10 single point, 74 runs: from 17 s (288 atoms, 1 k-point) to 1.9 min (360 atoms, 2 k-points) on 16 vCPUs (Intel Xeon), summing to 55 min.", "r²SCAN DFPT permittivity and Born charges with their ground state (72 atoms, 24 k-points, 64-point k-mesh for the field's response in a reduced basis): 9.5 min on 16 vCPUs (Intel Xeon).", "phono3py and FourPhonon, phonon Boltzmann transport with three-phonon scattering and randomly sampled four-phonon processes, after a fit of force constants to given forces (72 atoms, 45 three-phonon q-points): 34 min on 32 vCPUs (AMD EPYC).", "Together these used 35 vCPU-hours."]}}